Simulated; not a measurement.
{"formula": "Pr2MgGe2", "space_group": "P4/mbm", "property": "optical response and colour of a metal", "method": {"name": "r²SCAN", "program": "our DFT code", "known_error": "In our tests on 21 metals, its reflectance near 633 nm missed the measured one by 4 percentage points in the median, but by 19 to 28 in copper, TiN and AuAl₂, and in an earlier test by 38 in VN."}, "notes": ["The spectrum is that of independent particles, without local fields or spin–orbit coupling. The free electrons' damping isn't calculated, but taken as 0.1 eV. The transitions between bands are smeared by 0.1 eV, and their lifetimes, which would smooth peaks and dips, are left out.", "A reflectance is a flat surface's at normal incidence, and the colour is that of its mirror reflection in daylight. They and ε are means over polarisations. The film is free-standing and has that mean ε, and the sunlight is AM1.5G. The sphere is far smaller than the wavelength, and a value for a range is a mean over photon energy.", "The 4f electrons of Pr are held in the core, so every transition from or to them is missing.", "The lowest plasmon is taken as the first energy at which ε₁ rises through zero with an ε₂ under 2, or under 5 if that zero is sharp. The strongest peak of energy loss can lie far higher. Over 8 eV ε₁ often grazes zero, so the plasmon can be many eV wide, and another zero could have counted. Its energy hasn't been tested against measurement.", "The remaining notes are on the crystal's structure and ground state.", "Pr is calculated as trivalent, with its 4f electrons held in the core, so their moment and levels are left out. Its PAW file is pslibrary's, regenerated with an added f projector that was set by agreement with VASP."], "values": {"unscreened_plasma_energy_of_free_electrons_eV": 2.49, "least_unscreened_plasma_energy_over_polarisations_eV": 2.25, "polarisation_of_plasmon_and_onset": "along c", "lowest_plasmon_eV": 13.92, "interband_onset_eV": null, "reflectance_percent": {"450 nm": 47, "550 nm": 48, "633 nm": 47, "650 nm": 47}, "permittivity_at_633_nm": {"ε1": 12, "ε2": 19}, "interband_ε2": {"0.5 eV": 14, "0.75 eV": 17, "1 eV": 14, "1.25 eV": 15, "1.5 eV": 17, "2 eV": 19, "3 eV": 17, "5 eV": 7.3}, "colour_CIELAB": {"L*": 75, "a*": -1, "b*": 0, "C*": 1}, "sunlight_absorbed_by_an_opaque_piece_percent": 53, "daylight_through_a_10_nm_film_percent": 23, "width_of_hyperbolic_range_eV": 0.0, "absorption_of_a_small_sphere_in_water_um2_per_um3": {"400 to 700 nm": 11, "700 to 1350 nm": 4.2}, "mean_interband_ε2_from_800_to_2500_nm": 16}, "structure": {"cell": {"a": 7.517, "c": 4.433}, "sites": [["Pr", "4g", 0.1793, 0.6793, 0], ["Mg", "2b", 0, 0, 0.5], ["Ge", "4h", 0.3809, 0.8809, 0.5]], "relaxed_in": "r²SCAN", "starting_structure": "a measured one from the Crystallography Open Database"}, "ground_state": {"method": "r²SCAN", "program": "our DFT code", "energy_above_hull_meV_per_atom": 0, "magnetic_order_without_4f_moments": "none"}, "notes_on_the_results": {"notes": ["The free electrons' plasma energy is 2.49 eV (2.2 across c and 2.9 along c). The plasmon is given for light polarised along c, where the crystal conducts best. That polarisation's ε₁ first rises through zero at 0.61 eV, but with an ε₂ of 11 that is too damped to count as a plasmon. The lowest zero that is sharp, or has little loss, is the plasmon at 13.92 eV.", "Up to 8 eV, the mean ε₂ of the transitions between bands has local peaks of 17 at 0.8 eV and 19 at 2.3 eV. For light polarised along c, the ε₂ of the transitions between bands is already over 1 at 0.3 eV, the lowest energy that is looked at, so no onset is given. A clear window, in which it stays under 1 just above the plasmon, is looked for only where the plasmon lies under 5 eV.", "The absorption of a small sphere of it in water has no strong, clear peak between 0.5 and 5 eV, but rises to 71 μm² per μm³ by 5 eV. The sphere's plasmon needs ε₁ near −3.5 and a small ε₂.", "From 3.56 eV to 3.78 eV, ε₁ is negative for one polarisation and positive for another, and that is the widest of several such stretches. But to count as hyperbolic it has to be larger in size than ε₂ in both, and no such range is 0.05 eV wide. Within that stretch it comes nearest at 3.68 eV, where ε is −2.0 + 17i across c and 1.8 + 16i along c."]}, "run_times": {"this_property": ["Our DFT code, r²SCAN single point with independent-particle optics (10 atoms, 224 k-points, 90 empty bands): 18 min on 4 vCPUs (AMD EPYC)."]}}